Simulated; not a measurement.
{"formula": "Sr2AgZn4Al3", "space_group": "P-4m2", "property": "Bader charges", "method": {"name": "r²SCAN, with Bader's analysis of the density", "program": "our DFT code", "known_error": "In our tests on over 100 crystals, our DFT code's and VASP's mean charges of an element differed by 0.01 e in the median, and by about 0.3 e at most, in perchlorates, where our DFT code's match a calculation with all the electrons."}, "notes": ["Sites are numbered by element in the order of the structure's list, and are given only where an element's atoms differ by 0.05 e or more.", "A Bader charge is not an oxidation state: in a salt it's usually smaller, and in an alloy it also counts how the atoms share the space.", "Our own script averages the atoms' charges, and gives any maximum of the density on a bond between two like atoms of a non-metal or metalloid to those atoms.", "Electrons between the atoms, as in an electride, count as an atom's unless the density has a maximum there."], "values": {"mean_charges_e": {"Sr": 1.36, "Ag": -0.57, "Zn": -0.87, "Al": 0.45}, "charges_of_unlike_sites_e": {"Al1": 0.5, "Al2": 0.42}, "mean_basin_volumes_Å3": {"Sr": 19.5, "Ag": 23.6, "Zn": 23.4, "Al": 18.0}}, "structure": {"cell": {"a": 4.447, "c": 10.634}, "sites": [["Sr", "2g", 0, 0.5, 0.2522], ["Ag", "1a", 0, 0, 0], ["Zn", "1c", 0.5, 0.5, 0.5], ["Zn", "1d", 0, 0, 0.5], ["Zn", "2g", 0, 0.5, 0.8697], ["Al", "1b", 0.5, 0.5, 0], ["Al", "2g", 0, 0.5, 0.6278]], "relaxed_in": "r²SCAN", "starting_structure": "a calculated one from the Alexandria database"}, "ground_state": {"method": "r²SCAN", "program": "our DFT code", "energy_above_hull_meV_per_atom": 58, "magnetic_order": "none"}, "run_times": {"this_property": ["Our DFT code, r²SCAN single point with Bader charges (10 atoms, 432 k-points): 35 s on 4 vCPUs (AMD EPYC)."]}}